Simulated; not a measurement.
{"formula": "La3Cu3Au", "space_group": "Imm2", "property": "magnetic ground state among collinear orders", "method": {"name": "r²SCAN", "program": "dft", "known_error": "On metals with no moment on V to Ni or in an f shell in our tests, it told rightly whether a magnet has a net moment or is an antiferromagnet in 4 of 7, gave moments to 7 of 18 that have no magnetic order, and made weak magnets' moments several times too large. Its competing phases and elements may have used any of our builds. Put on one zero, their energies agreed within 0.13 meV per atom in nine of ten, but about one magnetic run in fifty ended in another state."}, "notes": ["The moments are spins alone, and a site's is that within a sphere whose radius is about 0.4 of its atom's shortest bond.", "A label such as La1 counts that element's sites, in the structure's order.", "The values with spin–orbit coupling rest on a further run, with no atom moved and the spins started along c. All the others leave it out."], "caution": "Some of these results are doubtful; see the notes after them.", "values": {"magnetic_order": "ferromagnetic", "kind_of_order_is_decided_in_this_method": false, "net_moment_μB_per_formula_unit": 0.56, "magnetisation_T": 0.038, "site_moments_μB": {"La1": 0.09, "La2": 0.1}, "spin_polarisation_at_fermi_level_percent": -14, "with_spin_orbit": {"net_spin_moment_μB_per_formula_unit": 0.5}, "without_it_on_the_same_k_points": {"net_spin_moment_μB_per_formula_unit": 0.51}, "list_of_orders": [{"order": "parallel spins", "energy_meV_per_magnetic_atom": 0}, {"order": "no moments", "energy_meV_per_magnetic_atom": 22}]}, "structure": {"cell": {"a": 3.914, "b": 4.326, "c": 19.998}, "sites": [["La", "2a", 0, 0, 0], ["La", "2a", 0, 0, 0.3695], ["La", "2b", 0, 0.5, 0.1804], ["Cu", "2a", 0, 0, 0.551], ["Cu", "2a", 0, 0, 0.8243], ["Cu", "2b", 0, 0.5, 0.6146], ["Au", "2b", 0, 0.5, 0.7461]], "relaxed_in": "r²SCAN", "starting_structure": "a calculated one from the Alexandria database"}, "ground_state": {"method": "r²SCAN", "program": "dft", "energy_above_hull_meV_per_atom": 51}, "notes_on_the_results": {"notes": ["By their coarse meshes of k-points, the list's energies can be several meV off.", "The polarisation is averaged over about 0.1 eV, and is negative since it favours the minority spin.", "The magnetic order is undecided, since a rougher run with opposed spins, which are slight within the atomic spheres, ended near or below parallel spins and wasn't followed up. The values are for the lowest of the other states. DFT often gives a metal weak moments that the real one lacks, so this one's may not be real.", "No state is clearly lower than this one, of those found from seven collinear starts. The list's distances and energies, per magnetic atom, are from rougher runs with fewer k-points, on the structure relaxed from parallel spins. With the two compared states relaxed and with the full k-points, the best other state lies 5.8 meV per magnetic atom higher. One rougher run, whose opposed spins are slight within the atomic spheres, ended 0.3 meV per magnetic atom above parallel spins, and isn't counted among the other states. So parallel spins may lead by less or not at all. The atoms that count as magnetic here are 2/3 of the La."]}}